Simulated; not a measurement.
{"formula": "RbK2CeCl6", "space_group": "P2_1/c", "property": "magnetic ordering temperature, exchange couplings and magnons", "method": {"name": "r²SCAN+U (U = 1 eV on Ce) fit to collinear orders' energies, with a classical Monte Carlo", "program": "The DFT code and UppASD 6.0.2", "known_error": "Our tests had too few crystals with such spins to give its error."}, "notes": ["These values belong to the calculated collinear order, which may well not be the real one, and another order would have others.", "The couplings are from the energies of collinear orders, with the relaxed crystal held. 13 runs were made, in cells of up to 40 atoms. The k-meshes have 8 to 18 points.", "The remaining notes are on the crystal's structure and ground state.", "In our tests on UO₂, CeO₂ and CeF₃, the gap in r²SCAN+U was about 1 to 3 eV too narrow (against the measured gaps in Chen and Kaltsoyannis, J. Phys. Chem. C 126, 11426, 2022; Lukens et al., Chemical Science, 2023; and Itoh et al., Journal of Luminescence, 2009).", "r²SCAN+U can choose the wrong magnetic order, or give one to a crystal that really has none."], "caution": "The crystal's structure or ground state is in some doubt; see the notes after the results.", "values": {"curie_temperature_K": null}, "structure": {"cell": {"a": 7.584, "b": 8.233, "c": 12.934, "beta": 122.66}, "sites": [["Rb", "2a", 0, 0, 0], ["K", "4e", 0.2051, 0.0682, 0.7289], ["Ce", "2d", 0.5, 0, 0.5], ["Cl", "4e", 0.151, 0.1671, 0.4542], ["Cl", "4e", 0.2412, 0.7278, 0.4021], ["Cl", "4e", 0.415, 0.0883, 0.2707]], "relaxed_in": "r²SCAN+U (U = 1 eV on Ce)", "starting_structure": "a calculated one from the Alexandria database"}, "ground_state": {"method": "r²SCAN+U", "program": "dft", "energy_above_hull_meV_per_atom": 34, "magnetic_order": "ferromagnetic", "kind_of_order_is_decided_in_this_method": false}, "notes_on_the_results": {"notes": ["Because of the f moments of Ce, none of the figures below is given as a value.", "They are fitted to E = −Σ J e·e over pairs of unit vectors, so a positive J favours parallel spins. There are 4 couplings, out to 8.2 Å, which take in those of longer bonds. Of the couplings, 2 are too small to tell from none, and taken as none. The fit misses the energies by 0.00 meV per spin, where those energies span 0.00 meV per spin. The spins are Ce 1.0 μB, by the orders' net moments. Spin–orbit coupling is left out, and the functional describes the f moments of Ce badly, so what follows may be far from the truth.", "No coupling reaches 0.01 meV, so its spins are as good as free, and there are no values.", "The remaining notes are on the crystal's structure and ground state.", "The magnetic order is undecided, since the lowest states are too close to rank with confidence. The spins lie 7.6 Å or more apart and hardly couple, so they would be paramagnetic at all but the lowest temperatures."]}, "run_times": {"this_property": ["r²SCAN+U single point, 13 runs (spin-polarised): from 25 s (20 atoms, 18 k-points) to 2.5 min (40 atoms, 9 k-points) on 16 vCPUs (Intel Xeon), summing to 16 min."]}}